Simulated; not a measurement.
{"formula": "AlTeS3", "space_group": "P2_1/c", "property": "effective masses", "method": {"name": "r²SCAN+rVV10 without spin–orbit coupling or phonons, as the bare bands' conductivity masses, averaged over each edge's carriers at 300 K", "program": "The DFT code and BoltzTraP2 26.3.1", "known_error": "In our tests against HSE06 with spin–orbit coupling, r²SCAN's mean masses were 8% off for the electrons of 12 semiconductors and 13% off for the holes of nine, which were mostly too light."}, "notes": ["A carrier's mass is the harmonic mean over directions.", "The distance to the next band is the least at one k-point, among the states within 0.1 eV of the edge.", "Spin–orbit coupling on its heavy atoms can change the masses markedly.", "Coordinates of k are in the reciprocal axes of the conventional cell."], "caution": "The crystal's structure or ground state is in some doubt; see the notes after the results.", "structure": {"cell": {"a": 6.879, "b": 11.787, "c": 6.838, "beta": 115.53}, "sites": [["Al", "4e", 0.0996, 0.2252, 0.4592], ["Te", "4e", 0.2455, 0.5145, 0.6794], ["S", "4e", 0.1209, 0.7399, 0.8814], ["S", "4e", 0.2486, 0.0487, 0.5126], ["S", "4e", 0.381, 0.1494, 0.0758]], "relaxed_in": "r²SCAN+rVV10", "starting_structure": "a calculated one from the Alexandria database"}, "values": {"electron_mass_mₑ": 0.25, "electron_masses_by_direction_mₑ": {"along [101]": 0.084, "along b": 7.3, "along [10−1]": 14}, "electron_density_of_states_mass_mₑ": 2.2, "effective_density_of_conduction_states_at_300_K_per_cm3": 8.4e+19, "conduction_bottom_at": "near k = (0.19, 0, −0.2)", "distance_to_the_next_conduction_band_eV": 0.0, "hole_mass_mₑ": 0.28, "hole_masses_by_direction_mₑ": {"along [101]": 0.098, "along [10−1]": 5.5, "along b": 6.4}, "hole_density_of_states_mass_mₑ": 2.6, "effective_density_of_valence_states_at_300_K_per_cm3": 1.1e+20, "valence_top_at": "near k = (0.35, 0.31, −0.35)", "distance_to_the_next_valence_band_eV": 0.0}, "ground_state": {"method": "r²SCAN+rVV10", "program": "dft", "energy_above_hull_meV_per_atom": 67, "magnetic_order": "none"}, "notes_on_the_results": {"notes": ["The remaining notes are on the crystal's structure and ground state.", "In r²SCAN+rVV10, a gap as narrow as this crystal's is often half the real one, or less."]}, "run_times": {"this_property": ["r²SCAN+rVV10 single point with band energies, 7 runs (20 atoms, 48 k-points): from 7 s (bands at 2 k-points) to 32 s (bands at 320 k-points) on 16 vCPUs (AMD EPYC), summing to 2.5 min.", "BoltzTraP2, band interpolation and Boltzmann transport (20 atoms, 6 bands, 666 irreducible k-points): 13 s on 4 vCPUs (AMD EPYC).", "Together these used 41 vCPU-minutes."]}}